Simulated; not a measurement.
{"formula": "LaRuIrP2", "space_group": "P4/nmm", "property": "Mössbauer parameters", "of": {"nucleus": "99Ru"}, "method": {"name": "r²SCAN", "program": "dft", "known_error": "In our tests its isomer shifts missed 11 measured ones by 0.06 mm/s on average, of a range of 1.9."}, "notes": ["The parameters are for atoms at rest. Velocities are for the γ ray of 89.4 keV. The coupling is eQVzz, for the excited level's tabulated quadrupole moment Q of +231 mb (Stone, IAEA, INDC(NDS)-0833, 2021).", "The isomer shift is against Ru metal, from the density at the nucleus by a straight line that is fitted to the measured shifts of 11 sites. Four of those are complex ions, which we calculated in salts of our own choice. We haven't compared this nucleus's calculated couplings with measured ones.", "Spin–orbit coupling is left out, which can move the gradients at and beside Ir. In our tests it moved some heavy elements' by next to nothing, and Bi's in Bi₂Se₃ by over half."], "structure": {"origin_choice": 2, "cell": {"a": 4.23, "c": 9.491}, "sites": [["La", "2c", 0.25, 0.25, 0.2603], ["Ru", "2a", 0.75, 0.25, 0], ["Ir", "2c", 0.25, 0.25, 0.6115], ["P", "2b", 0.75, 0.25, 0.5], ["P", "2c", 0.25, 0.25, 0.8766]], "relaxed_in": "r²SCAN", "starting_structure": "a calculated one from the Open Quantum Materials Database"}, "values": {"sites": {"Ru": {"isomer_shift_mm_per_s": -0.48, "quadrupole_coupling_mm_per_s": 0.01, "Vzz_1e21_V_per_m2": 0.188, "asymmetry": 0, "Vzz_axis": "along c"}}}, "ground_state": {"method": "r²SCAN", "program": "dft", "energy_above_hull_meV_per_atom": 0, "magnetic_order": "none"}, "notes_on_the_results": {"notes": ["By Löwdin's projections, Ru's d orbitals hold 7.48 electrons, and dxy + dx²−y² − (dxz + dyz)/2 − dz² is −0.33, with z along the axis of Vzz. These counts move charge from anions to cations, so they compare only between sites with like neighbours, and to about 0.03 electron. A positive imbalance makes Vzz more positive, but uneven p orbitals, which aren't counted, often outweigh it."]}, "run_times": {"this_property": ["r²SCAN single point with electric field gradients, 2 runs (10 atoms): 9 s (1,152 k-points) and 21 s (2,352 k-points) on 16 vCPUs (AMD EPYC).", "r²SCAN single point (10 atoms, 576 k-points): 23 s on 4 vCPUs (AMD EPYC).", "Together these used 9.5 vCPU-minutes."]}}